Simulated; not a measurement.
{"formula": "Na2MgBr4", "space_group": "Cmmm", "property": "band gap", "method": {"name": "HSE06, without phonons or spin–orbit coupling, but for the values that name the coupling", "program": "dft"}, "notes": ["The change that spin–orbit coupling makes to the gap is from HSE06 made self-consistent with it."], "caution": "The crystal's structure or ground state is in some doubt; see the notes after the results.", "structure": {"cell": {"a": 8.37, "b": 11.615, "c": 3.979}, "sites": [["Na", "4e", 0.25, 0.25, 0], ["Mg", "2c", 0.5, 0, 0.5], ["Br", "4g", 0.2785, 0, 0], ["Br", "4j", 0, 0.2689, 0.5]], "relaxed_in": "r²SCAN+rVV10", "starting_structure": "a calculated one, made by putting other elements into a structure from the Materials Project or the Crystallography Open Database and relaxing it with the learned potential PET-OMat"}, "values": {"band_gap_eV": 5.48, "gap_type": "direct", "valence_top_at": "Γ", "conduction_bottom_at": "Γ", "least_direct_gap_eV": 5.48, "band_gap_with_spin_orbit_eV": 5.33, "least_direct_gap_with_spin_orbit_eV": 5.33}, "ground_state": {"method": "r²SCAN+rVV10", "program": "dft", "energy_above_hull_meV_per_atom": 12, "band_gap_eV": 4.97, "magnetic_order": "none"}, "notes_on_the_results": {"notes": ["The remaining notes are on the crystal's structure and ground state.", "Only estimates put some other structures of this formula higher, so one may still be lower. They rest partly on a stored DFT result in the DFT code's r²SCAN, shifted by a fit to the scale of the DFT code's r²SCAN+rVV10, and partly on a structure that a learned potential relaxed, and DFT didn't."], "on_the_method": {"known_error": "In our tests on ten ionic halides to which it gave 4 to 6 eV, HSE06 was 1.1 to 2.6 eV narrower than the measured band gap."}}, "run_times": {"this_property": ["HSE06 single point with band energies (7 atoms, 45 k-points, bands at 5 k-points): 10 s on 16 vCPUs (AMD EPYC).", "r²SCAN+SOC single point with band energies (7 atoms, 32 k-points, with a search for the band edges over many further k-points): 6 s on 16 vCPUs (AMD EPYC).", "HSE06+SOC single point (7 atoms, 45 k-points): 27 s on 16 vCPUs (AMD EPYC).", "r²SCAN single point, 2 runs (7 atoms): 7 s (54 k-points) and 9 s (224 k-points) on 4 vCPUs (AMD EPYC).", "r²SCAN single point with band energies, 2 runs (7 atoms, 54 k-points): 4 s (bands at 4 k-points) and 10 s (bands at 72 k-points) on 4 vCPUs (AMD EPYC).", "Together these used 13 vCPU-minutes."]}}